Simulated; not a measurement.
{"formula": "PbHgCdF6", "space_group": "P-31c", "property": "spin–orbit splittings at the band edges", "method": {"name": "r²SCAN with spin–orbit coupling", "program": "dft", "known_error": "In our tests on 11 semiconductors with no atom heavier than tellurium, r²SCAN's split-off energies were typically 5% under the measured ones (in Carrier and Wei, arXiv:cond-mat/0403409), while its gaps are usually too narrow, and its spin splittings have had only one test against measurement (Sakano et al., arXiv:1205.3005)."}, "notes": ["The bands, and so the gap, were made self-consistent with spin–orbit coupling, with no atom moved.", "The crystal has an inversion, which with time reversal keeps every level twofold, so no band's spins are split.", "Coordinates of k are in the reciprocal axes of the conventional cell.", "The remaining notes are on the crystal's structure and ground state.", "Without spin–orbit coupling, the gap in r²SCAN of a halide of Tl or Pb is typically about 10% too narrow."], "values": {"r²SCAN_gap_without_the_coupling_eV": 2.87, "r²SCAN_gap_with_the_coupling_eV": 2.77, "valence_top_at": "near k = (0.67, −0.33, 0.46)", "conduction_bottom_at": "Γ", "valence_spin_splitting_meV": 0, "valence_spin_splitting_coefficient_α_eV_Å": 0, "conduction_spin_splitting_meV": 0, "conduction_spin_splitting_coefficient_α_eV_Å": 0}, "structure": {"cell": {"a": 5.992, "c": 9.925}, "sites": [["Pb", "2b", 0, 0, 0], ["Hg", "2c", "1/3", "2/3", 0.25], ["Cd", "2d", "2/3", "1/3", 0.25], ["F", "12i", 0.0099, 0.3488, 0.635]], "relaxed_in": "r²SCAN", "starting_structure": "a calculated one from the Alexandria database"}, "ground_state": {"method": "r²SCAN", "program": "dft", "energy_above_hull_meV_per_atom": 65, "magnetic_order": "none"}, "notes_on_the_results": {"notes": ["Without the coupling, neither edge is a threefold level that lies clear of the other bands, so no split-off energy is given."]}, "run_times": {"this_property": ["r²SCAN+SOC single point with band energies (18 atoms, 48 k-points, with a search for the band edges over many further k-points): 15 s on 16 vCPUs (Intel Xeon)."]}}